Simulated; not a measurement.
{"formula": "V6SnSi", "space_group": "Pm-3", "property": "plasma frequency and Fermi velocity", "method": {"name": "r²SCAN", "program": "The DFT code and BoltzTraP2 26.3.1", "known_error": "In our tests on 28 metals, its plasma frequencies missed the measured ones by 13% in the median and were mostly too high, most of all in the magnets Fe and FeSn, at 1.7 and 2.6 times the measured."}, "notes": ["BoltzTraP2 interpolated the bands from 680 irreducible k-points. The sums over the Fermi surface are at 300 K, without spin–orbit coupling. The plasma frequency is Drude's, unscreened. All electrons are taken to have one mean free path λ, which isn't calculated. Correlations that make electrons heavier are left out.", "These are the figures of the magnetic order that is given, and can change much with that order."], "caution": "The crystal's structure or ground state is in some doubt; see the notes after the results.", "structure": {"cell": {"a": 4.81}, "sites": [["V", "6f", 0.2668, 0, 0.5], ["Sn", "1a", 0, 0, 0], ["Si", "1b", 0.5, 0.5, 0.5]], "relaxed_in": "r²SCAN", "starting_structure": "a calculated one from the Materials Project"}, "values": {"plasma_frequency_eV": 3.2, "rms_fermi_velocity_1e5_m_per_s": 2.26, "resistivity_times_mean_free_path_1e-16_ohm_m2": 12.1, "spin_polarisation_of_current_percent": -18}, "ground_state": {"method": "r²SCAN", "program": "dft", "energy_above_hull_meV_per_atom": 48, "magnetic_order": "ferromagnetic", "kind_of_order_is_decided_in_this_method": false}, "notes_on_the_results": {"notes": ["The mean plasma frequency is 2.05 eV for the majority spin and 2.46 eV for the minority spin, which add in squares. In these sums the two spins have 0.29 and 0.78 states per eV and atom, with root-mean-square velocities of 2.78 and 2.03 × 10⁵ m/s. With one relaxation time, the current's spin polarisation is 18%, in favour of the minority spin.", "The remaining notes are on the crystal's structure and ground state.", "The magnetic order is undecided, since the lowest states are too close to rank with confidence. DFT often gives a metal weak moments that the real one lacks, so this one's may not be real."]}, "run_times": {"this_property": ["r²SCAN single point with band energies (8 atoms, 864 k-points, bands at 48 k-points, spin-polarised): 21 s on 4 vCPUs (AMD EPYC).", "r²SCAN single point with band energies, 6 runs (8 atoms, 864 k-points, spin-polarised): from 13 s (bands at 121 k-points) to 22 s (bands at 680 k-points) on 16 vCPUs (AMD EPYC), summing to 1.9 min.", "BoltzTraP2, band interpolation and Boltzmann transport, 4 runs (8 atoms, 16 bands): from 5 s (48 irreducible k-points) to 13 s (680 irreducible k-points) on 4 vCPUs (AMD EPYC), summing to 29 s.", "Together these used 33 vCPU-minutes."]}}